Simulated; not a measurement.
{"material": "amorphous ZrO₂ on monolayer MoS₂", "family": "amorphous insulators on monolayer channels", "design": {"channel": "MoS2", "host": "Zr", "guest": null, "share": 0.4, "nitrogen": 0}, "what": "one periodic stack of amorphous ZrO₂ and monolayer MoS₂, with two interfaces", "formula": "Mo12Zr37H8O78S24", "method": "A stack is periodic, with one perfect trigonal prismatic sheet of 12 formula units between the two faces of a film of the insulator. The film was melted and quenched alone by the learned potential PET-MAD, with every mass set to 25 u, and four hydrogens on each face, which extra anions balance (two H₂O in an oxide). Restraints kept it within 21 Å, the anions apart, and each hydrogen on an anion near its face. That potential, with D3's dispersion, laid the sheet on the film and set the stack's height. Then r²SCAN+rVV10 relaxed its atoms for up to about eight steps at Γ, and r²SCAN at one other k-point lined up the sheet and the film's middle by the potentials at their atoms. The insulator's edges are medians over 6 cells of the glass alone, which PET-MAD quenched and r²SCAN relaxed. They are from PBE0 with 1/ε∞ of exact exchange, in one snapshot of PET-MAD's zero-point and 300 K vibrations. The sheet is cut from the 2H crystal, as r²SCAN+rVV10 relaxes that. Its edges are the free sheet's in HSE06, each moved as spin–orbit coupling moves r²SCAN's. The code is our DFT code, but for the crystal, the spin–orbit shifts and the glass's ε∞, which are VASP's.", "check_against_measurements": {"summary": "This method failed its check, against 20 barriers for holes by photoemission on MoS₂ and WS₂ of one or more layers. A change of insulator was 1.31 eV off (root mean square), where 0.5 was allowed and predicting no change gives 1.28. The values were 1.0 eV off, and the worst, one each of TiO₂ and ZnO, 2.5 eV. Three changes of channel on silica were 0.95 eV off, against 0.57. Six conduction edges by internal photoemission were from 0.4 eV too low to 1.4 eV too high. These figures are from before hydrogen was tethered to the anions in the melt. The channel's gap, which the barrier for electrons subtracts, is unchecked, as are the density, the permittivity and the bonds.", "properties": {}}, "caveats": ["The barriers rest on the dipoles of the film's faces, which the potential and the assumed amount of hydrogen set, and the standard errors leave that out. The potential feels no long-range field, and nothing keeps a film unpolarised. So a stack's barriers are for the film's middle, between faces whose own can differ by 2 eV. An insulator that is grown on a sheet may meet it quite differently, and its screening of the sheet's gap isn't included.", "A stack has a gap if r²SCAN gives it over 0.3 eV at its one k-point. The others are averaged in, and the mean is unsound if they are the majority.", "By our own rule, a cell is partly crystallised if its cations' strongest Bragg peak is over half a perfect crystal's. Glassy ones have 0.15 to 0.4 of it, and some lie between.", "The hybrid's gaps of these glasses can miss those of real films by about 2 eV either way. Silica's is 9.9 eV against a measured 8.9 (Afanas'ev and Stesmans, 2000).", "The quick quench leaves defects in some films, such as molecules of water, or silicon with under four anions."], "against_photoemission": "In this design's mean, the barrier for holes is 1.17 eV below one group's measured value. In this design's estimate for four sheets, against channels of more than one layer, the barrier for holes is 0.57 eV above one group's measured value. Those two groups' measurements conflict by about 1.7 eV, once the calculated change with thickness is allowed for.", "this_stack": {"electron_barrier_ev": 1.634, "hole_barrier_ev": 1.725, "r2scan_gap_at_one_k_point_ev": 2.141}, "mean_of_all_stacks": {"electron_barrier_ev": 1.768, "hole_barrier_ev": 1.591, "percent_with_a_gap": 100.0}, "partly_crystallised": false, "strongest_bragg_peak_of_the_cations": 0.364, "closest_pair_across_without_hydrogen": {"atoms": "S–O", "angstrom": 2.99}, "hydrogens_on_no_anion": 0, "quench_ps": 14.4, "structure_from_learned_potential": {"lattice_angstrom": [[11.0, 0.0, 0.0], [-5.5, 9.526, 0.0], [0.0, 0.0, 24.696]], "sites_fractional": [["Mo", 0.1757, 0.6783, 0.0601], ["S", 0.8432, 0.3461, 0.9971], ["S", 0.8425, 0.3459, 0.1231], ["Mo", 0.344, 0.0135, 0.0603], ["S", 0.0092, 0.6782, 0.9976], ["S", 0.0093, 0.6786, 0.1231], ["Mo", 0.1766, 0.1802, 0.0607], ["S", 0.8437, 0.8464, 0.9972], ["S", 0.8424, 0.846, 0.123], ["Mo", 0.3421, 0.5122, 0.0597], ["S", 0.0099, 0.1794, 0.9974], ["S", 0.0087, 0.1794, 0.1232], ["Mo", 0.5098, 0.8468, 0.0592], ["S", 0.1752, 0.5122, 0.997], ["S", 0.1759, 0.5124, 0.123], ["Mo", 0.5102, 0.3464, 0.0599], ["S", 0.1776, 0.0145, 0.9983], ["S", 0.1767, 0.0131, 0.1235], ["Mo", 0.6773, 0.6793, 0.0596], ["S", 0.3428, 0.3455, 0.997], ["S", 0.344, 0.3474, 0.1231], ["Mo", 0.8427, 0.0124, 0.0601], ["S", 0.5097, 0.6791, 0.9966], ["S", 0.5105, 0.6805, 0.1214], ["Mo", 0.6767, 0.1798, 0.0599], ["S", 0.3415, 0.8461, 0.9968], ["S", 0.3432, 0.8457, 0.1227], ["Mo", 0.8425, 0.5119, 0.0601], ["S", 0.5101, 0.1799, 0.9969], ["S", 0.5107, 0.1807, 0.123], ["Mo", 0.0094, 0.8455, 0.0604], ["S", 0.6768, 0.5124, 0.9969], ["S", 0.6763, 0.5131, 0.1227], ["Mo", 0.0091, 0.346, 0.0602], ["S", 0.6774, 0.0137, 0.9967], ["S", 0.6759, 0.0128, 0.1226], ["Zr", 0.9947, 0.3988, 0.6836], ["Zr", 0.3142, 0.5889, 0.5371], ["O", 0.1977, 0.3271, 0.286], ["O", 0.5438, 0.4893, 0.4572], ["O", 0.218, 0.7093, 0.5627], ["O", 0.6645, 0.8266, 0.4388], ["O", 0.4246, 0.4708, 0.5534], ["O", 0.7025, 0.0329, 0.7941], ["O", 0.4796, 0.4608, 0.3412], ["Zr", 0.2349, 0.3217, 0.7509], ["O", 0.2946, 0.2087, 0.4233], ["O", 0.7499, 0.5633, 0.7217], ["O", 0.1667, 0.4611, 0.7339], ["Zr", 0.3231, 0.3052, 0.497], ["O", 0.7676, 0.8016, 0.5409], ["Zr", 0.1421, 0.0359, 0.3825], ["O", 0.7698, 0.8137, 0.3497], ["O", 0.6441, 0.3013, 0.7966], ["O", 0.3692, 0.6157, 0.6242], ["O", 0.8242, 0.3312, 0.5031], ["Zr", 0.4216, 0.1381, 0.593], ["O", 0.7438, 0.0907, 0.4548], ["Zr", 0.7629, 0.3151, 0.3468], ["O", 0.8219, 0.6969, 0.4581], ["O", 0.2607, 0.9729, 0.5521], ["O", 0.6454, 0.7913, 0.6945], ["O", 0.9861, 0.5421, 0.7328], ["O", 0.5133, 0.7047, 0.5205], ["O", 0.1418, 0.9436, 0.7738], ["O", 0.0097, 0.0887, 0.3465], ["Zr", 0.2988, 0.0064, 0.7167], ["O", 0.8437, 0.8231, 0.7602], ["O", 0.5907, 0.5068, 0.8261], ["O", 0.5589, 0.7372, 0.8074], ["Zr", 0.8285, 0.0015, 0.739], ["O", 0.6351, 0.6024, 0.6195], ["O", 0.48, 0.9657, 0.4933], ["O", 0.3509, 0.1011, 0.8599], ["O", 0.3019, 0.0972, 0.3336], ["O", 0.5335, 0.3308, 0.6397], ["O", 0.0159, 0.745, 0.5411], ["O", 0.8016, 0.1511, 0.3462], ["O", 0.2786, 0.4525, 0.4686], ["O", 0.1099, 0.2055, 0.5264], ["O", 0.6043, 0.2883, 0.3043], ["Zr", 0.7527, 0.1212, 0.6202], ["Zr", 0.4685, 0.8114, 0.6593], ["O", 0.8943, 0.2258, 0.7321], ["O", 0.1611, 0.4995, 0.8441], ["Zr", 0.2437, 0.8284, 0.4948], ["O", 0.971, 0.2683, 0.6167], ["O", 0.755, 0.5068, 0.5565], ["O", 0.9569, 0.0165, 0.4473], ["O", 0.0473, 0.1175, 0.7612], ["Zr", 0.9303, 0.6522, 0.4001], ["Zr", 0.6181, 0.1862, 0.4862], ["O", 0.3658, 0.7531, 0.7359], ["Zr", 0.3494, 0.5193, 0.3066], ["O", 0.0056, 0.948, 0.5828], ["Zr", 0.7499, 0.4903, 0.6437], ["Zr", 0.9561, 0.531, 0.5393], ["Zr", 0.0905, 0.1551, 0.6088], ["O", 0.6188, 0.1558, 0.5753], ["O", 0.3015, 0.236, 0.5829], ["O", 0.9085, 0.7382, 0.6495], ["O", 0.313, 0.8076, 0.8379], ["Zr", 0.6379, 0.9104, 0.5088], ["O", 0.0525, 0.6303, 0.4613], ["Zr", 0.9455, 0.2265, 0.4942], ["O", 0.4731, 0.0382, 0.7581], ["O", 0.3909, 0.9555, 0.6454], ["Zr", 0.1395, 0.5107, 0.4298], ["Zr", 0.4927, 0.8712, 0.797], ["Zr", 0.9621, 0.7237, 0.741], ["O", 0.8904, 0.02, 0.6586], ["Zr", 0.1922, 0.9041, 0.8481], ["Zr", 0.631, 0.6402, 0.3926], ["O", 0.9562, 0.5206, 0.6212], ["O", 0.4448, 0.4892, 0.7186], ["O", 0.1848, 0.5016, 0.351], ["O", 0.313, 0.3478, 0.8231], ["O", 0.6065, 0.2465, 0.4087], ["O", 0.2118, 0.0449, 0.65], ["O", 0.4649, 0.6757, 0.3673], ["O", 0.1441, 0.7977, 0.6942], ["Zr", 0.4644, 0.2737, 0.3594], ["Zr", 0.7839, 0.8198, 0.6245], ["O", 0.6522, 0.024, 0.6902], ["Zr", 0.6239, 0.6394, 0.7558], ["O", 0.0814, 0.4443, 0.5181], ["O", 0.8245, 0.0691, 0.5485], ["O", 0.0143, 0.8215, 0.3468], ["Zr", 0.4157, 0.4327, 0.6365], ["Zr", 0.1209, 0.8417, 0.6139], ["O", 0.7427, 0.5378, 0.3691], ["O", 0.6194, 0.896, 0.5993], ["Zr", 0.0347, 0.2856, 0.331], ["O", 0.0409, 0.872, 0.8981], ["O", 0.2114, 0.305, 0.6645], ["Zr", 0.1689, 0.6167, 0.7844], ["O", 0.3511, 0.2083, 0.744], ["O", 0.4008, 0.6325, 0.2425], ["O", 0.9209, 0.3524, 0.2814], ["O", 0.0477, 0.7005, 0.812], ["O", 0.0232, 0.2923, 0.4181], ["Zr", 0.4537, 0.2747, 0.8161], ["O", 0.3049, 0.6957, 0.4626], ["O", 0.9434, 0.4768, 0.3811], ["Zr", 0.8083, 0.9893, 0.389], ["Zr", 0.6893, 0.1925, 0.7477], ["O", 0.4724, 0.2322, 0.5142], ["Zr", 0.634, 0.5891, 0.5256], ["Zr", 0.9626, 0.8812, 0.5017], ["O", 0.76, 0.3066, 0.6724], ["O", 0.1259, 0.8977, 0.4468], ["H", 0.4336, 0.6684, 0.2069], ["H", 0.9735, 0.4422, 0.264], ["H", 0.437, 0.7172, 0.3957], ["H", 0.9299, 0.8195, 0.3314], ["H", 0.0794, 0.05, 0.7703], ["H", 0.9537, 0.7854, 0.9015], ["H", 0.5414, 0.5389, 0.8492], ["H", 0.2087, 0.4468, 0.8509]]}, "structure_after_r2scan": {"lattice_angstrom": [[11.0, 0.0, 0.0], [-5.5, 9.526, 0.0], [0.0, 0.0, 24.696]], "sites_fractional": [["Mo", 0.1876, 0.6982, 0.0512], ["S", 0.8543, 0.3654, 0.9878], ["S", 0.8543, 0.3651, 0.1144], ["Mo", 0.3545, 0.0325, 0.0515], ["S", 0.021, 0.6983, 0.9883], ["S", 0.021, 0.6982, 0.1145], ["Mo", 0.1877, 0.1988, 0.0514], ["S", 0.8536, 0.8649, 0.9886], ["S", 0.8542, 0.8655, 0.1147], ["Mo", 0.3537, 0.5316, 0.0511], ["S", 0.021, 0.1985, 0.9879], ["S", 0.0206, 0.1986, 0.1145], ["Mo", 0.5208, 0.8657, 0.0508], ["S", 0.1875, 0.5318, 0.9878], ["S", 0.1872, 0.5315, 0.1145], ["Mo", 0.5208, 0.3653, 0.0513], ["S", 0.1881, 0.0323, 0.9887], ["S", 0.1878, 0.0323, 0.1148], ["Mo", 0.6875, 0.6985, 0.0514], ["S", 0.3541, 0.3651, 0.9878], ["S", 0.3542, 0.3655, 0.1146], ["Mo", 0.854, 0.032, 0.0512], ["S", 0.5208, 0.6983, 0.9878], ["S", 0.5205, 0.6991, 0.114], ["Mo", 0.6876, 0.1988, 0.0511], ["S", 0.3534, 0.8657, 0.9877], ["S", 0.3544, 0.8652, 0.1143], ["Mo", 0.8541, 0.5316, 0.0513], ["S", 0.5209, 0.1989, 0.9879], ["S", 0.5213, 0.1991, 0.1146], ["Mo", 0.021, 0.8654, 0.0515], ["S", 0.6876, 0.5321, 0.988], ["S", 0.6875, 0.5317, 0.1145], ["Mo", 0.0209, 0.3653, 0.0511], ["S", 0.6877, 0.0323, 0.9877], ["S", 0.6871, 0.0318, 0.1142], ["Zr", 0.9929, 0.3937, 0.686], ["Zr", 0.3121, 0.5823, 0.5399], ["O", 0.1962, 0.3204, 0.2905], ["O", 0.5418, 0.4851, 0.4597], ["O", 0.2186, 0.7058, 0.5656], ["O", 0.661, 0.82, 0.4417], ["O", 0.4229, 0.4645, 0.5558], ["O", 0.7002, 0.0292, 0.797], ["O", 0.477, 0.4558, 0.3438], ["Zr", 0.2321, 0.3169, 0.754], ["O", 0.2894, 0.2029, 0.4264], ["O", 0.746, 0.5573, 0.7245], ["O", 0.1653, 0.4574, 0.736], ["Zr", 0.3199, 0.2978, 0.5002], ["O", 0.7661, 0.795, 0.5441], ["Zr", 0.1352, 0.0294, 0.386], ["O", 0.765, 0.8074, 0.352], ["O", 0.641, 0.2956, 0.7989], ["O", 0.3669, 0.6089, 0.6268], ["O", 0.8214, 0.3253, 0.5047], ["Zr", 0.4196, 0.1319, 0.5959], ["O", 0.7417, 0.0849, 0.4578], ["Zr", 0.7599, 0.3135, 0.349], ["O", 0.82, 0.6907, 0.4611], ["O", 0.2583, 0.9678, 0.5548], ["O", 0.641, 0.7831, 0.6969], ["O", 0.984, 0.5371, 0.7349], ["O", 0.5112, 0.6996, 0.524], ["O", 0.1382, 0.937, 0.7761], ["O", 0.0038, 0.0835, 0.3493], ["Zr", 0.2959, 0.9998, 0.7195], ["O", 0.8396, 0.817, 0.7629], ["O", 0.5876, 0.502, 0.8289], ["O", 0.5569, 0.7339, 0.81], ["Zr", 0.8263, 0.997, 0.7425], ["O", 0.6327, 0.5958, 0.6218], ["O", 0.4772, 0.9596, 0.4958], ["O", 0.3458, 0.0921, 0.8613], ["O", 0.2954, 0.0889, 0.3372], ["O", 0.5313, 0.3245, 0.6423], ["O", 0.014, 0.7392, 0.5441], ["O", 0.7978, 0.1488, 0.3501], ["O", 0.2762, 0.4462, 0.4719], ["O", 0.1059, 0.1962, 0.5289], ["O", 0.5983, 0.2826, 0.307], ["Zr", 0.7508, 0.1143, 0.6232], ["Zr", 0.466, 0.8046, 0.6622], ["O", 0.8926, 0.2199, 0.734], ["O", 0.1538, 0.4931, 0.8463], ["Zr", 0.2419, 0.8227, 0.4978], ["O", 0.9685, 0.2621, 0.619], ["O", 0.7522, 0.4995, 0.559], ["O", 0.9529, 0.0079, 0.4493], ["O", 0.0445, 0.1124, 0.7643], ["Zr", 0.9286, 0.647, 0.4034], ["Zr", 0.615, 0.1802, 0.4885], ["O", 0.3649, 0.7484, 0.7389], ["Zr", 0.3474, 0.5137, 0.3085], ["O", 0.0029, 0.9416, 0.5861], ["Zr", 0.7475, 0.4844, 0.6465], ["Zr", 0.952, 0.5244, 0.5416], ["Zr", 0.0878, 0.1483, 0.6119], ["O", 0.6163, 0.1471, 0.5777], ["O", 0.2991, 0.2309, 0.5861], ["O", 0.9059, 0.7317, 0.6525], ["O", 0.3069, 0.8014, 0.8396], ["Zr", 0.6352, 0.9045, 0.5116], ["O", 0.0504, 0.624, 0.4645], ["Zr", 0.9427, 0.2207, 0.4973], ["O", 0.4714, 0.0331, 0.7603], ["O", 0.3893, 0.9497, 0.6481], ["Zr", 0.1385, 0.5049, 0.4326], ["Zr", 0.4896, 0.8676, 0.8008], ["Zr", 0.9584, 0.7177, 0.7436], ["O", 0.8868, 0.014, 0.6617], ["Zr", 0.1827, 0.8971, 0.8509], ["Zr", 0.6275, 0.6336, 0.3951], ["O", 0.9542, 0.5151, 0.6235], ["O", 0.442, 0.4822, 0.7213], ["O", 0.1828, 0.4963, 0.3536], ["O", 0.3108, 0.3426, 0.8258], ["O", 0.601, 0.2384, 0.4108], ["O", 0.2108, 0.0384, 0.6526], ["O", 0.462, 0.6701, 0.3694], ["O", 0.1423, 0.7916, 0.6973], ["Zr", 0.4585, 0.2654, 0.3617], ["Zr", 0.7806, 0.8135, 0.6277], ["O", 0.65, 0.0173, 0.6933], ["Zr", 0.6203, 0.6335, 0.7591], ["O", 0.0786, 0.4383, 0.5213], ["O", 0.8226, 0.062, 0.5512], ["O", 0.0088, 0.8169, 0.3503], ["Zr", 0.4129, 0.4261, 0.6393], ["Zr", 0.119, 0.8343, 0.6168], ["O", 0.7418, 0.5319, 0.3717], ["O", 0.6185, 0.8893, 0.6025], ["Zr", 0.0308, 0.2813, 0.3341], ["O", 0.0211, 0.881, 0.8905], ["O", 0.208, 0.2986, 0.6675], ["Zr", 0.1664, 0.6126, 0.7864], ["O", 0.3469, 0.2012, 0.7473], ["O", 0.3946, 0.6222, 0.2425], ["O", 0.9169, 0.348, 0.2841], ["O", 0.0424, 0.6938, 0.8146], ["O", 0.0219, 0.2862, 0.4212], ["Zr", 0.4505, 0.2678, 0.8191], ["O", 0.303, 0.6895, 0.4649], ["O", 0.9424, 0.4716, 0.3842], ["Zr", 0.8033, 0.9835, 0.3913], ["Zr", 0.6869, 0.187, 0.7502], ["O", 0.4706, 0.2269, 0.5172], ["Zr", 0.6319, 0.5835, 0.5285], ["Zr", 0.9613, 0.8765, 0.5052], ["O", 0.7582, 0.3012, 0.6751], ["O", 0.1227, 0.8909, 0.4499], ["H", 0.446, 0.6675, 0.2102], ["H", 0.9674, 0.4344, 0.2641], ["H", 0.4339, 0.7119, 0.3977], ["H", 0.9245, 0.8145, 0.3345], ["H", 0.076, 0.045, 0.7742], ["H", 0.9259, 0.8049, 0.8915], ["H", 0.5395, 0.5338, 0.8529], ["H", 0.2004, 0.4408, 0.8553]]}, "definitions": "The barrier for holes is the channel's valence edge less the insulator's, and that for electrons is the insulator's conduction edge less the channel's. By our own rule, the glass's valence edge passes over one filled level for every 20 anions, which in oxides usually puts it 0.2 to 0.7 eV under the highest, and with nitrogen can put it further. Its conduction edge passes over up to as many empty levels that are spread over fewer than ten atoms.", "run_times": ["r²SCAN and HSE06 on the channel in our DFT code, 2 runs (3 to 12 atoms): 8 to 30 s each on 16 vCPUs (AMD EPYC, Intel Xeon).", "melt, quench and vibrations of the glass with PET-MAD, 6 runs (99 atoms): 888 to 1,535 s each on 4 vCPUs (AMD EPYC, Intel Xeon).", "r²SCAN relaxation of the glass in our DFT code, 6 runs (99 atoms): 70 to 394 s each on 16 vCPUs (AMD EPYC, Intel Xeon).", "levels of the glass in our DFT code, once with HSE06 and twice with dielectric-dependent PBE0, 6 runs (99 atoms): 195 to 486 s each on 16 vCPUs (AMD EPYC, Intel Xeon).", "melt and quench of the film with PET-MAD, 16 runs (123 atoms): 1,994 to 2,267 s each on 4 vCPUs (AMD EPYC).", "relaxation of the sheet on the film with PET-MAD and D3, 16 runs (159 atoms): 341 to 618 s each on 4 vCPUs (AMD EPYC).", "r²SCAN+rVV10 relaxation of the stack in our DFT code, 16 runs (159 atoms): 67 to 252 s each on 16 vCPUs (AMD EPYC, Intel Xeon)."]}